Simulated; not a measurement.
{"formula": "Ba5LaTe6", "space_group": "C2/m", "property": "relaxed structure and formation energy", "method": {"name": "r²SCAN+rVV10", "program": "dft"}, "notes": ["A learned potential took the relaxation's first steps, and DFT finished it. No distortion of lower symmetry was looked for, except any that an order of spins or orbitals brings, so the crystal may be unstable against one.", "The values with spin–orbit coupling rest on a further run, with no atom moved. All the others leave it out.", "The hull is built from a list of measured and predicted phases of these elements, in the same method. Most of those were relaxed by a learned potential and then loosely by DFT, which in a few left the potential's cell as it was.", "The states at the Fermi level are averaged over about 0.1 eV.", "A label such as Ba1 counts that element's sites, in the structure's order.", "The formation energy is relative to bcc Ba, double hcp La and trigonal Te.", "Our list of phases has no other structure of this formula, so none was compared."], "structure": {"cell": {"a": 8.458, "b": 14.637, "c": 8.439, "beta": 109.51}, "sites": [["Ba", "2a", 0, 0, 0], ["Ba", "4g", 0, 0.3292, 0], ["Ba", "4h", 0, 0.1656, 0.5], ["La", "2d", 0, 0.5, 0.5], ["Te", "4i", 0.2636, 0, 0.7433], ["Te", "8j", 0.2391, 0.3406, 0.7399]], "relaxed_in": "r²SCAN+rVV10", "before_relaxation": {"source": "a calculated one from the Alexandria database", "space_group": "C2/m", "cell": {"a": 8.518, "b": 14.74, "c": 8.507, "beta": 109.52}, "sites": [["Ba", "2a", 0, 0, 0], ["Ba", "4g", 0, 0.3292, 0], ["Ba", "4h", 0, 0.1656, 0.5], ["La", "2d", 0, 0.5, 0.5], ["Te", "4i", 0.2659, 0, 0.741], ["Te", "8j", 0.2371, 0.3421, 0.7383]]}}, "values": {"formation_energy_eV_per_atom": -2.048, "energy_above_hull_meV_per_atom": 20, "cohesive_energy_eV_per_atom": 4.58, "band_gap_eV": 0.0, "states_at_fermi_level_per_eV_per_atom": 0.27, "unenhanced_sommerfeld_coefficient_mJ_per_K2_per_mol_of_atoms": 0.63, "density_g_per_cm3": 5.37, "volume_Å3_per_atom": 41.03, "magnetic_order": "none", "formation_energy_with_spin_orbit_eV_per_atom": -2.042, "band_gap_with_spin_orbit_eV": 0.0, "states_at_fermi_level_with_spin_orbit_per_eV_per_atom": 0.27, "dimensions_of_bonding": 3, "is_polar": false, "nearest_neighbours_Å": {"La–Te": 3.3, "Ba–Te": 3.45}, "neighbours": {"Ba1": "6 Te (4 at 3.45 and 2 at 3.59 Å) [BaTe₆ octahedron, angles 85 to 95°]", "Ba2": "6 Te (2 at 3.45, 2 at 3.47 and 2 at 3.55 Å) [BaTe₆ octahedron, angles 85 to 93°]", "Ba3": "6 Te (4 at 3.46 and 2 at 3.47 Å) [BaTe₆ octahedron, angles 85 to 93°]", "La": "6 Te (4 at 3.30 and 2 at 3.31 Å) [LaTe₆ octahedron]", "Te1": "1 La at 3.31 Å and 5 Ba (2 at 3.46, 2 at 3.47 and 1 at 3.59 Å)", "Te2": "1 La at 3.30 Å and 5 Ba at 3.45 to 3.55 Å"}, "lowest_mixture_of_other_formulas": [{"formula": "BaTe", "space_group": "Fm-3m", "share_of_atoms": 0.833, "formation_energy_eV_per_atom": -2.114, "structure_is_from": "the Materials Project"}, {"formula": "LaTe", "space_group": "Fm-3m", "share_of_atoms": 0.167, "formation_energy_eV_per_atom": -1.842, "structure_is_from": "the Materials Project"}], "energy_above_that_mixture_meV_per_atom": 20}, "notes_on_the_results": {"notes": ["Through their 6 Te, Ba1 and Ba2 each share edges with 10 Ba and 2 La, and corners with 4 Ba (Ba–Te–Ba 175°) and 2 La. Through its 6 Te, Ba3 shares edges with 9 Ba and 3 La, and corners with 6 Ba (Ba–Te–Ba 175°). Through its 6 Te, La shares edges with 12 Ba, and corners with 6 Ba.", "The relaxed crystal is itself among the listed phases, one from Alexandria.", "No lower state came from starting with parallel spins.", "Its Fermi level lies about 0.5 eV above a gap of about 1.8 eV, with 1 electron between them for every 12 atoms."], "on_the_method": {"known_error": "On compounds with a large volume per atom in our tests, it missed measured formation enthalpies by 0.06 eV per atom and volumes by 1.7% on average. Its competing phases and elements may have used any of our builds. Put on one zero, their energies agreed within 0.13 meV per atom in nine of ten, but about one magnetic run in fifty ended in another state."}}, "run_times": {"relaxation_and_ground_state": ["The learned potential PET-MAD, first guess at the structure, which DFT may not use (12 atoms): 12 s on 4 vCPUs (AMD EPYC).", "r²SCAN+rVV10 single point (12 atoms, 3×3×3 k-mesh, spin-polarised): 25 s on 4 vCPUs (AMD EPYC).", "r²SCAN+rVV10 single point, 3 runs (12 atoms, 96 k-points, light settings): from 7 s to 16 s (both of those: spin-polarised) on 16 vCPUs (AMD EPYC), summing to 31 s.", "r²SCAN+rVV10 relaxation, 2 runs (12 atoms): 18 s (192 k-points, 2 steps) and 23 s (100 k-points, 5 steps) on 16 vCPUs (AMD EPYC).", "r²SCAN+rVV10 single point with band energies (12 atoms, 96 k-points, bands at 150 k-points): 24 s on 16 vCPUs (AMD EPYC).", "r²SCAN+rVV10 single point with density of states (12 atoms, 36 k-points, 288-point k-mesh for the density of states): 13 s on 16 vCPUs (AMD EPYC).", "r²SCAN+rVV10+SOC single point with density of states (12 atoms, 36 k-points, 288-point k-mesh for the density of states): 84 s on 16 vCPUs (AMD EPYC).", "Together these used 54 vCPU-minutes."]}}